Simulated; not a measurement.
{"what": "The passage of one Na atom through monolayer 1H-WS₂ with two neighbouring S vacancies in the upper face.", "series": ["Metals through monolayer 1H-WS₂ with two neighbouring S vacancies in the upper face (the metal changes)", "Na through openings in monolayer 1H-WS₂ (the opening changes)"], "method": "Plane-wave PAW DFT in our DFT code, with a smooth cutoff about 330 eV, Gaussian smearing of 0.01 eV, a dipole correction and a search for lower electronic states at each minimum and top. Structures, and every value that names no other method, are from r²SCAN+rVV10 on Γ alone, at its own lattice constant. The values of HSE06+rVV10, rev-vdW-DF2, RPBE are single points at those structures, and not their own minima or saddles. HSE06's rVV10 has our DFT code's own fitted damping. RPBE has no dispersion. VASP 6.6.1 repeated r²SCAN+rVV10's single points with its own PAW datasets, at 600 eV. Each value under energies includes the change that r²SCAN+rVV10 gave on a Γ-centred 3×3 k-mesh. The periodic cell is neutral, with one guest, and the sheet free-standing, with no substrate, metal film or field. Energies are static, with no zero-point or thermal terms, and with collinear spin and no spin–orbit coupling.", "search": "The learned potential PET-MAD-S 1.6 proposed the structures: it dropped the atom on up to ten spots of each face (or of one, where they're alike) and put it at 16 random places in the sheet, all within 2.3 Å of the defect's middle, and relaxed 14 ways through, of which 3 had their minima relaxed in DFT. The minima and tops given here were then relaxed in r²SCAN+rVV10, with every atom free and the cell fixed, the tops by a climbing elastic band. The atom was also dropped into the widest channel in r²SCAN+rVV10 itself. The path is the lowest over all those hops, which may be joined through copies by symmetry. Hops that looked far lower than the highest weren't climbed. No path was tried on which the atom stays behind in place of one of the sheet's, so a lower route may exist.", "lab_check": "The barriers are unchecked, as we found no measured one for a metal's passage through a known opening. Against related measurements, mostly on supported sheets or bulk crystals, r²SCAN+rVV10 missed two of our marks. Taking a top under the free atom's energy plus 0.3 eV as passable, it gave 4 of 5 reported outcomes (3 of them inferred with DFT's help), but not the only one that was blocked, Au at bilayer silica. For K on graphene it gave a binding 46% (0.46 eV) stronger, and a height just over 7% lower, than those on graphite, against marks of 25% and 7%. It met our marks on 6 bond lengths in graphene's holes (1.2% off on average; 4 are EXAFS fits of N-doped carbon powders) and on adatoms' sites and magnetism (5 of 6 right, but not Co's site).", "known_errors": "The search can miss a lower path or minimum. A second one, with other random starts and twice the effort, moved 5 of 58 random cases' barriers by over 0.1 eV: one down by 0.4 eV (53%), and four up by 8 to 14%. Another learned potential led DFT to a barrier over 0.1 eV lower in 2 of 27 (by 4 to 5%), and to such a deeper minimum in 1 of 28 (by 7% of its binding). Cells about twice as large moved 10 barriers by 0.05 eV on average (1.5% of their mean, but 45% of the smallest), and their binding energies by up to 7%, though the cases that depend most on the k-mesh weren't among them. In 4 cases VASP, on the same structures, differed by up to 0.02 eV in the barrier (at most 8%) and up to 0.13 eV in the binding energy (29% of that one).", "definitions": "A minimum counts if the guest has pulled none of the sheet's atoms from its place and lies within 3.1 Å of the defect's axis, or else only where no other was found. A landing is the lowest such one that an atom dropped from that side relaxed into, which can lie within the sheet, or at which the proposed paths stopped at over 2.1 Å from the middle on that side, if the way from there has the same top. A barrier is the path's top over that landing, so it leaves out the energy to get away again afterwards. The binding energy is the free atom's and the empty sheet's, less that of the deepest minimum that counts, which needn't lie on the path. A height is over the sheet's middle plane, as that lies about the atom. The solid metal is bcc Na.", "empty_sheet": {"cell": "W27S52", "unstrained_lattice_constant_A": 3.17, "faces_are_alike": false, "widest_straight_channel_radius_to_the_nuclei_A": 1.66, "cell_moment_muB": {"r²SCAN+rVV10": 0.0, "HSE06+rVV10": 0.0, "rev-vdW-DF2": 0.0, "RPBE": 0.0, "r²SCAN+rVV10 in VASP": 0.0}, "highest_filled_and_lowest_empty_level_from_the_upper_vacuum_eV": {"r²SCAN+rVV10": [-5.89, -4.6], "HSE06+rVV10": [-6.15, -4.44]}, "about": "This is the lowest form that was found from starts near the plain cut. One whose atoms have hopped to other sites could be lower.", "largest_move_as_the_opening_relaxed_A": 0.27}, "free_atom_moment_muB": {"r²SCAN+rVV10": 1.0, "HSE06+rVV10": 1.0, "rev-vdW-DF2": 1.0, "RPBE": 1.0, "r²SCAN+rVV10 in VASP": 1.0}, "energies": {"barrier_from_above_eV": {"r²SCAN+rVV10": 7.56, "HSE06+rVV10": 7.72, "rev-vdW-DF2": 7.46, "RPBE": 7.72, "r²SCAN+rVV10 in VASP": 7.54}, "barrier_from_below_eV": {"r²SCAN+rVV10": 7.28, "HSE06+rVV10": 7.41, "rev-vdW-DF2": 7.19, "RPBE": 7.41, "r²SCAN+rVV10 in VASP": 7.26}, "binding_energy_eV": {"r²SCAN+rVV10": 2.25, "HSE06+rVV10": 2.25, "rev-vdW-DF2": 1.98, "RPBE": 1.73, "r²SCAN+rVV10 in VASP": 2.26}, "top_over_the_free_atom_eV": {"r²SCAN+rVV10": 5.31, "HSE06+rVV10": 5.48, "rev-vdW-DF2": 5.49, "RPBE": 6.0, "r²SCAN+rVV10 in VASP": 5.28}, "deepest_minimum_over_the_solid_metal_eV": {"r²SCAN+rVV10": -1.12}, "top_over_the_solid_metal_eV": {"r²SCAN+rVV10": 6.44}, "deepest_minimum_over_an_adatom_on_the_perfect_sheet_eV": {"r²SCAN+rVV10": -1.21, "HSE06+rVV10": -1.29, "rev-vdW-DF2": -1.22, "RPBE": -1.31}, "top_over_an_adatom_on_the_perfect_sheet_eV": {"r²SCAN+rVV10": 6.35, "HSE06+rVV10": 6.44, "rev-vdW-DF2": 6.24, "RPBE": 6.41}}, "agreement": {"barrier_from_above": "The 4 functionals span 0.26 eV (3% of r²SCAN+rVV10's value), and agree on the sign.", "binding_energy": "The 4 functionals span 0.52 eV (23% of r²SCAN+rVV10's value), and agree on the sign.", "top_over_the_free_atom": "The 4 functionals span 0.69 eV (13% of r²SCAN+rVV10's value), and agree on the sign."}, "rates": {"about": "log₁₀ of the passages a second of an atom at the upper landing, by Arrhenius's law with an assumed, and not calculated, attempt frequency of 10¹³ per second. It leaves out getting away on the far side, and the atom's leaving by easier ways.", "at_100_C": {"r²SCAN+rVV10": -89.1, "HSE06+rVV10": -91.3, "rev-vdW-DF2": -87.8, "RPBE": -91.3, "spread_in_decades": 3.5}, "at_400_C": {"r²SCAN+rVV10": -43.6, "HSE06+rVV10": -44.8, "rev-vdW-DF2": -42.9, "RPBE": -44.8, "spread_in_decades": 1.9}}, "landing_from_above": {"height_A": 2.81, "nearest_neighbours_A": {"S": [3.06, 3.1, 3.22], "W": [3.27, 3.28, 3.47]}, "guest_hirshfeld_moment_muB": 0.01, "guest_bader_charge_e": 0.89, "largest_move_of_a_sheet_atom_A": 0.09, "cell_moment_muB": {"r²SCAN+rVV10": 1.0, "HSE06+rVV10": 1.0, "rev-vdW-DF2": 1.0, "RPBE": 1.0, "r²SCAN+rVV10 in VASP": 1.0}, "highest_filled_and_lowest_empty_level_from_the_upper_vacuum_eV": {"r²SCAN+rVV10": [-4.54, -4.11], "HSE06+rVV10": [-4.78, -3.96]}}, "landing_from_below": {"height_A": -3.62, "nearest_neighbours_A": {"S": [2.74, 2.74, 2.78]}, "guest_hirshfeld_moment_muB": 0.0, "guest_bader_charge_e": 0.9, "largest_move_of_a_sheet_atom_A": 0.08, "cell_moment_muB": {"r²SCAN+rVV10": 1.0, "HSE06+rVV10": 1.0, "rev-vdW-DF2": 1.0, "RPBE": 1.0, "r²SCAN+rVV10 in VASP": 1.0}, "highest_filled_and_lowest_empty_level_from_the_upper_vacuum_eV": {"r²SCAN+rVV10": [-4.97, -4.61], "HSE06+rVV10": [-5.2, -4.45]}}, "top_of_the_path": {"height_A": 0.09, "nearest_neighbours_A": {"S": [2.52, 2.54, 2.65, 2.76], "W": [2.57, 2.64, 2.9, 2.95]}, "guest_hirshfeld_moment_muB": 0.01, "guest_bader_charge_e": 0.76, "sheet_bonds_opened": ["S–W from 2.37 to 4.70 Å", "S–W from 2.38 to 3.81 Å"], "sheet_bonds_made": ["S–W from 3.99 to 2.57 Å"], "largest_move_of_a_sheet_atom_A": 2.09, "cell_moment_muB": {"r²SCAN+rVV10": 1.0, "HSE06+rVV10": 1.0, "rev-vdW-DF2": 1.0, "RPBE": 1.0, "r²SCAN+rVV10 in VASP": 1.0}, "highest_filled_and_lowest_empty_level_from_the_upper_vacuum_eV": {"r²SCAN+rVV10": [-5.23, -4.92], "HSE06+rVV10": [-5.47, -4.76]}, "energy_of_bending_the_sheet_alone_eV": 6.43}, "path": {"about": "From above to below, in r²SCAN+rVV10, without the finer mesh. Energies count from the landing from above, and the images' include the smearing's entropy.", "steps": [{"minimum_eV": 0.0, "height_A": 2.81, "nearest_neighbours_A": {"S": [3.06, 3.1, 3.22], "W": [3.27, 3.28, 3.47]}}, {"hop": "climbed", "top_eV": 7.5, "images_height_A": [2.81, 2.46, 2.14, 1.18, 0.09, -0.79, -2.0, -3.25, -3.62], "images_eV": [0.0, 0.89, 4.81, 6.85, 7.5, 7.37, 6.18, 2.24, 0.28], "images_cell_moment_muB": [1.0, 1.0, 1.0, 1.0, 1.0, 1.0, 1.0, 1.0, 1.0]}, {"minimum_eV": 0.28, "height_A": -3.62, "nearest_neighbours_A": {"S": [2.74, 2.74, 2.78]}}], "crosses_this_far_from_the_axis_A": 1.2, "higher_paths_tops_eV": [7.93, 8.24]}, "structures": {"about": "Cartesian positions in Å, from r²SCAN+rVV10, of the guest and of 24 of the sheet's atoms about its way.", "cell": [[14.265, 8.236, 0.0], [-14.265, 8.236, 0.0], [0.0, 0.0, 17.0]], "empty": ["W 2.26 -0.50 -0.12", "S 3.82 -1.36 1.51", "S 3.96 -1.36 -1.60", "S -3.84 1.38 1.53", "S -3.96 1.39 -1.59", "W -0.72 -0.42 -0.20", "S 0.77 -1.39 -1.75", "W -2.30 2.25 -0.09", "S -0.82 1.36 -1.75", "S -2.33 4.03 1.52", "S -2.40 4.11 -1.60", "W 0.70 2.21 -0.12", "S 2.15 1.24 1.50", "S 2.37 1.37 -1.62", "W -0.79 5.00 -0.03", "S 0.73 3.99 1.51", "S 0.80 4.10 -1.60", "W -2.32 -3.15 -0.02", "S -0.73 -4.01 1.53", "S -0.77 -4.12 -1.59", "W 0.80 -3.12 -0.10", "W -3.89 -0.43 -0.02", "S -2.17 -1.25 1.49", "S -2.35 -1.36 -1.65"], "landing_from_above": ["Na -0.80 1.58 2.66", "W 2.29 -0.49 -0.13", "S 3.83 -1.36 1.51", "S 3.97 -1.37 -1.61", "S -3.86 1.37 1.53", "S -4.00 1.37 -1.61", "W -0.74 -0.41 -0.19", "S 0.77 -1.37 -1.75", "W -2.36 2.24 -0.13", "S -0.82 1.38 -1.75", "S -2.34 4.02 1.51", "S -2.40 4.14 -1.61", "W 0.77 2.17 -0.16", "S 2.19 1.23 1.51", "S 2.41 1.36 -1.65", "W -0.80 5.00 -0.03", "S 0.74 3.96 1.49", "S 0.80 4.11 -1.61", "W -2.32 -3.15 -0.01", "S -0.73 -4.01 1.54", "S -0.77 -4.11 -1.58", "W 0.79 -3.10 -0.08", "W -3.90 -0.43 -0.02", "S -2.18 -1.24 1.51", "S -2.36 -1.35 -1.64"], "landing_from_below": ["Na -0.82 -0.47 -3.75", "W 2.29 -0.44 -0.15", "S 3.82 -1.34 1.50", "S 3.97 -1.36 -1.61", "S -3.85 1.37 1.54", "S -3.97 1.39 -1.59", "W -0.76 -0.44 -0.17", "S 0.79 -1.38 -1.73", "W -2.32 2.22 -0.09", "S -0.80 1.37 -1.73", "S -2.32 4.01 1.53", "S -2.39 4.11 -1.59", "W 0.77 2.21 -0.15", "S 2.19 1.27 1.50", "S 2.41 1.39 -1.66", "W -0.79 4.99 -0.03", "S 0.75 3.98 1.50", "S 0.81 4.12 -1.61", "W -2.33 -3.17 -0.02", "S -0.74 -4.02 1.54", "S -0.78 -4.13 -1.59", "W 0.77 -3.12 -0.09", "W -3.91 -0.44 -0.02", "S -2.20 -1.27 1.51", "S -2.37 -1.37 -1.64"], "top_of_the_path": ["Na -1.15 0.29 0.15", "W 2.36 -0.52 0.09", "S 3.91 -1.43 1.63", "S 3.91 -1.38 -1.53", "S -3.71 1.45 1.36", "S -3.97 1.35 -1.68", "W 0.11 -1.67 1.25", "S 0.53 -1.34 -1.09", "W -2.35 2.58 -0.36", "S -0.80 1.70 -1.90", "S -2.33 4.17 1.40", "S -2.45 4.39 -1.80", "W 0.67 2.51 -0.26", "S 2.03 1.40 1.49", "S 2.31 1.32 -1.56", "W -0.81 5.15 -0.16", "S 0.67 4.16 1.44", "S 0.84 4.31 -1.73", "W -2.40 -3.24 0.04", "S -0.74 -4.06 1.65", "S -0.87 -4.16 -1.60", "W 0.89 -3.48 -0.13", "W -3.98 -0.49 -0.05", "S -2.32 -1.42 1.63", "S -2.46 -1.44 -1.55"]}, "run_times": ["relaxation with r²SCAN+rVV10 in our DFT code (3 atoms): 5 s on 8 vCPUs (AMD EPYC).", "starting structures, relaxed by the learned potential PET-MAD-S 1.6 (79 atoms): 59 s on 4 vCPUs (AMD EPYC).", "r²SCAN+rVV10 relaxations in our DFT code, with searches for lower electronic states, 31 runs (79 to 80 atoms): 67 to 753 s each on 16 vCPUs (AMD EPYC, AMD EPYC 9755, Intel Xeon).", "a search for resting places and paths, by the learned potential PET-MAD-S 1.6 (80 atoms): 996 s on 8 vCPUs (Intel Xeon).", "r²SCAN+rVV10 climbing elastic band in our DFT code, with a search for lower electronic states at its top, 3 runs (80 atoms): 1,696 to 2,979 s each on 16 vCPUs (AMD EPYC 9755, Intel Xeon).", "single points in our DFT code, with searches for lower electronic states, by r²SCAN+rVV10, rev-vdW-DF2, RPBE, 5 runs (1 to 80 atoms): 23 to 3,303 s each on 16 vCPUs (AMD EPYC, Intel Xeon).", "HSE06+rVV10 single point in our DFT code, started from r²SCAN+rVV10's, with searches for lower electronic states, 3 runs (80 atoms): 30 to 36 s each on one H100.", "single points in our DFT code, with searches for lower electronic states, by r²SCAN+rVV10 (79 atoms): 290 s on 16 vCPUs (AMD EPYC).", "HSE06+rVV10 single point in our DFT code, started from r²SCAN+rVV10's, with searches for lower electronic states, 2 runs (1 to 79 atoms): 13 to 23 s each on one H200.", "r²SCAN+rVV10 relaxation of the solid metal in our DFT code (1 atoms): 6 s on 8 vCPUs (AMD EPYC)."]}